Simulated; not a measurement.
{"formula": "LaMgNiCd", "space_group": "Cmc2_1", "property": "relaxed structure and formation energy", "method": {"name": "r²SCAN", "program": "dft", "known_error": "On alloys and other crystals with few anions or none in our tests, it missed measured formation enthalpies by 0.05 eV per atom and volumes by 1.5% on average. Its competing phases and elements may have used any of our builds. Put on one zero, their energies agreed within 0.13 meV per atom in nine of ten, but about one magnetic run in fifty ended in another state."}, "notes": ["A learned potential took the relaxation's first steps, and DFT finished it. No distortion of lower symmetry was looked for, except any that an order of spins or orbitals brings, so the crystal may be unstable against one.", "The hull is built from a list of measured and predicted phases of these elements, in the same method. Most of those were relaxed by a learned potential and then loosely by DFT, which in a few left the potential's cell as it was.", "In our tests the cohesive energies of 22 transition metals missed by 0.4 eV per atom on average, and a compound carries its elements' errors in proportion.", "The states at the Fermi level are averaged over about 0.1 eV.", "Our list of phases has no other structure of this formula, so none was compared."], "structure": {"cell": {"a": 4.363, "b": 9.851, "c": 8.114}, "sites": [["La", "4a", 0, 0.0523, 0], ["Mg", "4a", 0, 0.3391, 0.1997], ["Ni", "4a", 0, 0.2134, 0.5053], ["Cd", "4a", 0, 0.3487, 0.8022]], "relaxed_in": "r²SCAN", "before_relaxation": {"source": "a calculated one from the Open Quantum Materials Database", "space_group": "Cmc2_1", "cell": {"a": 4.218, "b": 10.004, "c": 8.311}, "sites": [["La", "4a", 0, 0.0584, 0], ["Mg", "4a", 0, 0.3428, 0.1989], ["Ni", "4a", 0, 0.2236, 0.5046], ["Cd", "4a", 0, 0.3519, 0.8029]]}}, "values": {"formation_energy_eV_per_atom": -0.304, "energy_above_hull_meV_per_atom": 4, "cohesive_energy_eV_per_atom": 3.15, "band_gap_eV": 0.0, "states_at_fermi_level_per_eV_per_atom": 0.53, "unenhanced_sommerfeld_coefficient_mJ_per_K2_per_mol_of_atoms": 1.26, "density_g_per_cm3": 6.37, "volume_Å3_per_atom": 21.8, "magnetic_order": "none", "dimensions_of_bonding": 3, "is_polar": true, "nearest_neighbours_Å": {"La–Ni": 2.62, "Mg–Ni": 2.74, "Ni–Cd": 2.75}, "neighbours": {"La": "3 Ni (1 at 2.62 and 2 at 3.18 Å), 5 Mg (1 at 3.26, 2 at 3.43 and 2 at 3.44 Å) and 5 Cd (1 at 3.33, 2 at 3.37 and 2 at 3.42 Å)", "Mg": "3 Ni (2 at 2.74 and 1 at 2.77 Å), 4 Cd (2 at 2.98, 1 at 3.19 and 1 at 3.23 Å) and 5 La (1 at 3.26, 2 at 3.43 and 2 at 3.44 Å)", "Ni": "3 La (1 at 2.62 and 2 at 3.18 Å), 3 Mg (2 at 2.74 and 1 at 2.77 Å) and 3 Cd (1 at 2.75 and 2 at 2.80 Å)", "Cd": "3 Ni (1 at 2.75 and 2 at 2.80 Å), 4 Mg (2 at 2.98, 1 at 3.19 and 1 at 3.23 Å) and 5 La (1 at 3.33, 2 at 3.37 and 2 at 3.42 Å)"}, "lowest_mixture_of_other_formulas": [{"formula": "LaMgCd2", "space_group": "Fm-3m", "share_of_atoms": 0.4, "formation_energy_eV_per_atom": -0.375, "structure_is_from": "the Materials Project"}, {"formula": "LaMg2Ni3", "space_group": "P6/mmm", "share_of_atoms": 0.3, "formation_energy_eV_per_atom": -0.221, "structure_is_by_analogy": true}, {"formula": "La2Ni2Cd", "space_group": "Cmmm", "share_of_atoms": 0.167, "formation_energy_eV_per_atom": -0.345, "structure_is_from": "the Materials Project"}, {"formula": "La2Mg3Ni2Cd", "space_group": "Cm", "share_of_atoms": 0.133, "formation_energy_eV_per_atom": -0.255, "structure_is_from": "OQMD"}], "energy_above_that_mixture_meV_per_atom": 4}, "notes_on_the_results": {"notes": ["The formation energy is relative to double hcp La, hcp Mg, ferromagnetic fcc Ni and hcp Cd.", "No lower state came from starting with parallel or opposed spins."]}, "run_times": {"relaxation_and_ground_state": ["The learned potential PET-OMat, first guess at the structure, which DFT may not use (8 atoms): 8 s on 4 vCPUs (Intel Xeon).", "r²SCAN single point, 7 runs (8 atoms): from 21 s (72 k-points, spin-polarised) to 60 s (240 k-points, spin-polarised, light settings) on 4 vCPUs (Intel Xeon), summing to 4.6 min.", "r²SCAN single point, 5 runs (spin-polarised, light settings): from 13 s (16 atoms, 120 k-points) to 26 s (16 atoms, 128 k-points) on 16 vCPUs (Intel Xeon), summing to 97 s.", "r²SCAN relaxation (8 atoms, 240 k-points, 7 steps): 36 s on 16 vCPUs (Intel Xeon).", "r²SCAN single point with band energies (8 atoms, 240 k-points, bands at 242 k-points): 18 s on 16 vCPUs (Intel Xeon).", "Together these used 59 vCPU-minutes."]}}